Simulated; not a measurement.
{"formula": "Ba3EuRu2O9", "space_group": "P6_3/mmc", "property": "electric field gradients and quadrupole couplings", "method": {"name": "r²SCAN", "program": "dft", "known_error": "In our tests on 74 crystals, none a known magnet or with a U, 83 quadrupole couplings lay typically 10% from the measured ones, but small ones can be far off, and in four salts with nearly degenerate d orbitals Fe's Mössbauer splittings were mostly 1.6 to 3 times too large."}, "notes": ["The gradients are for atoms at rest. Vzz is the tensor's principal value of largest size. A coupling is the size of eQVzz/h, for the isotope's tabulated quadrupole moment Q (Stone, IAEA, INDC(NDS)-0833, 2021). A site's number counts its element's sites in the structure's order.", "Spin–orbit coupling is left out, which can move the gradients at and beside Eu. In our tests it moved some heavy elements' by next to nothing, and Bi's in Bi₂Se₃ by over half.", "The remaining notes are on the crystal's structure and ground state.", "r²SCAN puts Eu's filled 4f levels too high, which narrows the gap of a compound of divalent Eu or closes it, and its volume can be 5% too small. It also binds trivalent Eu too weakly, by about 0.6 eV for each Eu atom beyond its usual error, in our test against measurement.", "Without a U, r²SCAN can turn an insulating oxide or halide with moments into a metal.", "r²SCAN can give a metal moments that are too large, or that the real one lacks, and can choose the wrong order."], "caution": "Some of these results are doubtful; see the notes after them.", "structure": {"cell": {"a": 5.938, "c": 14.748}, "sites": [["Ba", "2b", 0, 0, 0.25], ["Ba", "4f", "1/3", "2/3", 0.1025], ["Eu", "2a", 0, 0, 0], ["Ru", "4f", "1/3", "2/3", 0.6619], ["O", "6h", 0.5125, 0.025, 0.25], ["O", "12k", 0.1774, 0.3548, 0.5918]], "relaxed_in": "r²SCAN", "starting_structure": "a calculated one from the Materials Project"}, "values": {"sites": {"Ba1": {"Vzz_1e21_V_per_m2": 2.35, "asymmetry": 0.0, "isotope": "137Ba", "quadrupole_coupling_size_MHz": 13.4, "highest_NQR_line_MHz": 6.72}, "Ba2": {"Vzz_1e21_V_per_m2": 2.97, "asymmetry": 0.0, "isotope": "137Ba", "quadrupole_coupling_size_MHz": 17.0, "highest_NQR_line_MHz": 8.49}, "Eu": {"Vzz_1e21_V_per_m2": null}, "Ru": {"Vzz_1e21_V_per_m2": -9.39, "asymmetry": 0.0, "isotope": "101Ru", "quadrupole_coupling_size_MHz": 104, "highest_NQR_line_MHz": 31.3}, "O1": {"Vzz_1e21_V_per_m2": -5.7, "asymmetry": 0.06, "Vzz_axis": "at right angles to c", "isotope": "17O", "quadrupole_coupling_size_MHz": 3.53, "highest_NQR_line_MHz": 1.06}, "O2": {"Vzz_1e21_V_per_m2": 5.3, "asymmetry": 0.31, "Vzz_axis": "towards a neighbouring Ru", "isotope": "17O", "quadrupole_coupling_size_MHz": 3.28, "highest_NQR_line_MHz": 0.967}}}, "ground_state": {"method": "r²SCAN", "program": "dft", "energy_above_hull_meV_per_atom": 0, "magnetic_order": "ferrimagnetic", "kind_of_order_is_decided_in_this_method": false}, "notes_on_the_results": {"notes": ["In 10²¹ V/m², Vzz comes out as −3.44 (asymmetry 0.00) at Eu. That isn't given as a value, since the f shell isn't half full, and this calculation can't be relied on for which of its orbitals are filled.", "By Löwdin's projections, O1's p orbital along the axis of Vzz holds 1.73 electrons, and the two across it 1.60 each on average; O2's p orbital along the axis of Vzz holds 1.53 electrons, and the two across it 1.69 each on average. These counts move charge from anions to cations, so they compare only between sites with like neighbours, and to about 0.03 electron. In our tests an imbalance of under 0.2 electron followed the gradient poorly.", "At Ba1, Ba2 and Ru, a coarser mesh of k-points may change the gradient by up to a quarter, or by 0.04 × 10²¹ V/m² where it is small.", "The gradients are those of the magnetic state, whose order, uneven filling of the orbitals or slight distortion can give a site a gradient or an asymmetry that the structure's symmetry forbids. Where it makes a site's atoms differ, the largest is given. Vzz runs from −5.70 to −5.11 at O1, from +4.96 to +5.30 at O2, from +2.45 to +2.97 at Ba2, from −3.44 to −2.84 at Eu and from −9.39 to +0.47 at Ru. An NQR line leaves out the hyperfine field of that order, which would split it.", "The remaining notes are on the crystal's structure and ground state.", "Its Eu has a moment of about 6 μB, which marks it as trivalent, or nearly so. The real trivalent ion has no moment in its ground state, since its orbital moment, which is left out here, cancels its spin. r²SCAN also puts its one empty majority-spin 4f level at or just above the Fermi level, which closes any real gap or makes it far too narrow.", "The magnetic order is undecided, since the lowest states are too close to rank with confidence.", "The Ru ions lie on a symmetry axis and, by a rough count from the net moment, may have their d level partly filled, and no run started from a Jahn–Teller distortion that alternates from ion to ion. So r²SCAN could have missed a gap that needs such a distortion, or an order of the orbitals or charges.", "In its magnetic order, a distortion shifts atoms by up to 0.06 Å, which is averaged out in the structure that is given.", "The ground state leaves out spin–orbit coupling, which is strong on Ru, and can change or remove the moments, and with them the order and any gap."]}, "run_times": {"this_property": ["r²SCAN single point with electric field gradients, 2 runs (30 atoms, spin-polarised): 2.7 min (144 k-points) and 3.8 min (243 k-points) on 16 vCPUs (AMD EPYC).", "r²SCAN single point (30 atoms, 243 k-points, spin-polarised): 3.9 min on 16 vCPUs (AMD EPYC).", "Together these used 2.8 vCPU-hours."]}}